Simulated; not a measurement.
{"formula": "FePd2O6", "space_group": "P-31m", "property": "phonon spectrum", "method": {"name": "harmonic phonons by finite displacements in r²SCAN+rVV10", "program": "The DFT code for the forces and phonopy 4.13 for the interpolation, with our own scripts for the force constants and sums", "known_error": "In our tests of r²SCAN on magnetic insulators, mostly with a U, the highest optical frequency at Γ, without any longitudinal shift, was typically 1% from the measured one and at worst 35% (17 crystals), and the entropy, which lacks the spins' part, up to 22% too low (4)."}, "notes": ["The force constants are from frozen waves at 6 distinct wavevectors, on a superlattice that is at least 8 Å across. The softest waves were calculated again with more k-points.", "Its magnetic state has less symmetry than its space group, as has any distortion that comes with it, which can split modes, and where it makes two kinds of one named point, the softer is listed.", "The band gap in r²SCAN+rVV10 is too small for Born charges, so the LO–TO splitting is left out near Γ, and the top of each band of modes may be too low. So may the highest frequency, and any gap between the bands may be too wide or not be real.", "The sums over the modes are given whether or not the crystal survives to each temperature, and leave out anharmonicity, thermal expansion and the spins' part.", "An instability between the calculated wavevectors could be missed, as could a weak one to a uniform strain.", "The Debye temperature is that of a Debye spectrum with the same mean frequency, and can lie far from the usual one, which rests on the sound waves.", "The dispersion's lines are in the reciprocal axes of the conventional cell, and run from Γ up to the wave that doubles the primitive cell. A point with * is interpolated, which is least sure for the lowest branches, and can make a real mode imaginary. On a superlattice under 10 Å across, a low mode with * can be off by half or more, as one was in our test of HfVGe. The moments make some equivalent directions unlike. Each line is only one of those, and its indices don't say which. Without the LO–TO splitting, its longitudinal modes may be too low at ζ = 0, and any interpolated point is less sure.", "The remaining notes are on the crystal's structure and ground state.", "Without a U, the gap in r²SCAN+rVV10 of a compound with moments on an open d shell can be several times too narrow.", "r²SCAN+rVV10 can choose the wrong magnetic order, or give one to a crystal that really has none."], "caution": "Some of these results are doubtful; see the notes after them.", "values": {"has_imaginary_modes": false, "highest_frequency_cm-1": 608, "optical_frequencies_at_gamma_cm-1": [150, 170, 263, 272, 293, 312, 313, 343, 368, 464, 464, 475, 487, 497, 500, 500, 529, 530, 548, 554, 561, 575, 582, 591], "frequencies_at_zone_boundary_cm-1": {"A": [40, 40, 71, 171, 185, 194, 278, 295, 306, 314, 359, 368, 455, 472, 475, 487, 500, 501, 503, 515, 547, 548, 561, 567, 586, 598, 603], "M": [55, 99, 102, 155, 179, 204, 240, 250, 265, 293, 369, 403, 444, 478, 488, 492, 507, 511, 513, 514, 531, 557, 560, 568, 584, 597, 608], "L": [94, 116, 135, 159, 180, 199, 241, 258, 281, 292, 339, 422, 446, 473, 477, 482, 496, 512, 522, 530, 535, 553, 557, 570, 573, 580, 586]}, "dispersion_cm-1": {"(ζ, 0, 0)": {"ζ = 0": [0, 0, 0, 150, 170, 263, 272, 293, 312, 313, 343, 368, 464, 464, 475, 487, 497, 500, 500, 529, 530, 549, 554, 561, 575, 582, 591], "ζ = 1/4*": [32, 83, 121, 143, 165, 230, 242, 292, 305, 328, 355, 375, 464, 471, 485, 486, 498, 518, 523, 525, 530, 547, 556, 564, 572, 577, 594], "ζ = 1/2": [83, 99, 148, 171, 172, 218, 222, 247, 320, 338, 362, 370, 474, 477, 495, 503, 505, 512, 518, 518, 532, 540, 554, 571, 580, 582, 600]}, "(ζ, ζ, 0)": {"ζ = 0": [0, 0, 0, 150, 170, 263, 272, 293, 312, 313, 343, 368, 464, 464, 475, 487, 497, 500, 500, 529, 530, 549, 554, 561, 575, 582, 591], "ζ = 1/3*": [113, 117, 131, 146, 175, 198, 241, 261, 272, 330, 365, 392, 461, 477, 492, 493, 505, 514, 517, 522, 527, 545, 556, 557, 595, 599, 602], "ζ = 1/2": [83, 99, 148, 171, 172, 218, 222, 247, 320, 338, 362, 370, 474, 477, 495, 503, 505, 512, 518, 518, 532, 540, 554, 571, 580, 582, 600]}, "(0, 0, ζ)": {"ζ = 0": [0, 0, 0, 150, 170, 263, 272, 293, 312, 313, 343, 368, 464, 464, 475, 487, 497, 500, 500, 529, 530, 549, 554, 561, 575, 582, 591], "ζ = 1/4*": [28, 28, 50, 161, 180, 229, 275, 295, 308, 313, 349, 369, 460, 468, 477, 493, 494, 499, 500, 520, 540, 549, 559, 564, 582, 588, 597], "ζ = 1/2": [40, 40, 71, 171, 185, 194, 278, 295, 306, 314, 359, 368, 455, 472, 475, 487, 500, 501, 503, 515, 547, 548, 561, 567, 586, 598, 603]}}, "density_of_states": {"bin_width_cm-1": 40, "percent_of_modes": [1, 3, 4, 6, 6, 5, 5, 5, 5, 4, 1, 7, 19, 15, 14, 1]}, "mean_frequency_cm-1": 394, "mean_frequency_by_element_cm-1": {"Fe": 259, "Pd": 258, "O": 461}, "debye_temperature_of_the_mean_frequency_K": 755, "widest_gap_cm-1": 21, "branch_groups": [{"branches": 12, "range_cm-1": [0, 422], "kinetic_energy_percent": {"Pd": 40, "O": 39, "Fe": 21}}, {"branches": 15, "range_cm-1": [443, 608], "kinetic_energy_percent": {"O": 89}}], "zero_point_energy_meV_per_atom": 73.2, "vibrational_free_energy_meV_per_atom": {"50 K": 73, "100 K": 72, "200 K": 65, "298 K": 51, "600 K": -24, "1000 K": -180}, "vibrational_entropy_J_per_K_mol_atoms": {"50 K": 1.0, "100 K": 3.6, "200 K": 10.0, "298 K": 16.4, "600 K": 31.0, "1000 K": 43.1}, "isochoric_heat_capacity_J_per_K_mol_atoms": {"50 K": 2.0, "100 K": 5.8, "200 K": 13.5, "298 K": 18.2, "600 K": 22.9, "1000 K": 24.2}, "isochoric_specific_heat_at_298_K_J_per_g_K": 0.449, "mean_on_site_force_constant_N_per_m": {"Fe": 282, "Pd": 582, "O": 216}, "rms_displacement_along_one_axis_at_298_K_Å": {"Fe": 0.086, "Pd": 0.075, "O": 0.09}, "rms_displacement_along_one_axis_at_0_K_Å": {"Fe": 0.041, "Pd": 0.031, "O": 0.053}, "rms_displacement_by_axis_at_298_K_Å": {"Fe": {"c": 0.121, "perpendicular to c": 0.062}, "Pd": {"c": 0.105, "perpendicular to c": 0.054}, "O": {"c": 0.111, "perpendicular to c": 0.077}}}, "structure": {"cell": {"a": 5.211, "c": 4.246}, "sites": [["Fe", "1a", 0, 0, 0], ["Pd", "2c", "1/3", "2/3", 0], ["O", "6k", 0.3254, 0, 0.2256]], "relaxed_in": "r²SCAN+rVV10", "starting_structure": "a calculated one from the Alexandria database"}, "ground_state": {"method": "r²SCAN+rVV10", "program": "dft", "energy_above_hull_meV_per_atom": 122, "magnetic_order": "antiferromagnetic"}, "notes_on_the_results": {"notes": ["With so small a gap the electrons are smeared by 0.15 eV, as a metal's are, which can put some of them across it.", "The zone's boundary is listed only where a wave doubles the cell. The softest mode there has 59% of its kinetic energy on Pd, 24% on O and 16% on Fe, and moves the atoms mostly perpendicular to c.", "The displacements are rough, since they rest on long waves that slide layers, chains or molecules past one another.", "The forces are those of its calculated antiferromagnetic order at 0 K.", "The remaining notes are on the crystal's structure and ground state.", "In its magnetic order, a distortion strains the crystal by up to 1.8% and shifts atoms by up to 0.07 Å, which is averaged out in the structure that is given."]}, "run_times": {"this_property": ["r²SCAN+rVV10 single point, 95 runs (spin-polarised): from 35 s (18 atoms, 320 k-points) to 5.8 min (36 atoms, 320 k-points) on 16 vCPUs, summing to 2.6 h.", "phonopy, phonon spectrum and thermal properties from given force constants (9 atoms): 2 s on 4 vCPUs (Intel Xeon).", "phonopy, phonon density of states from given force constants (9 atoms): 1 s on 4 vCPUs (Intel Xeon).", "phonopy, phonon dispersion from given force constants (9 atoms): 2 s on 4 vCPUs (Intel Xeon).", "Together these used 42 vCPU-hours."]}}